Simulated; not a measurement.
{"formula": "Pb2(CO3)F2", "space_group": "Pbcn", "property": "refractive index and optical absorption", "method": {"name": "r²SCAN with spin–orbit coupling, by independent particles, with the shift that would give HSE06's gap without the coupling, and without excitons, local fields or phonons", "program": "dft", "known_error": "In our tests it missed 15 measured gaps of compounds of Tl, Pb or Bi by 0.4 eV on average, mostly too low, and eight refractive indices were 4% too high."}, "notes": ["Each transition is smeared by 0.1 eV, which limits how well an onset is placed.", "Local fields, which are strong in a molecule or a molecular ion, would lower the index most along its bonds, and can halve the birefringence, though they hardly changed a carbonate's.", "In our tests on five halides of Tl or Pb, HSE06's gap with the coupling was 0.4 to 1.0 eV narrower than the measured one.", "The remaining notes are on the crystal's structure and ground state.", "The gap in r²SCAN is typically 20 to 30% too narrow, by our tests.", "With spin–orbit coupling a gap in r²SCAN is usually too narrow, so it needn't be nearer the real one than the gap without."], "structure": {"cell": {"a": 8.074, "b": 8.341, "c": 6.83}, "sites": [["Pb", "8d", 0.1841, 0.1581, 0.0522], ["C", "4c", 0, 0.5188, 0.25], ["O", "4c", 0, 0.6731, 0.25], ["O", "8d", 0.1302, 0.4417, 0.1943], ["F", "8d", 0.1124, 0.1123, 0.3988]], "relaxed_in": "r²SCAN", "starting_structure": "a calculated one from the Materials Project"}, "values": {"refractive_index_at_long_wavelengths": 1.95, "electronic_permittivity": 3.8, "refractive_index_at_589_nm": 2.0, "refractive_index_at_589_nm_by_polarisation": {"along a": 2.04, "along b": 2.04, "along c": 1.91}, "birefringence_at_long_wavelengths": 0.116, "birefringence_at_589_nm": 0.126, "abbe_number": 28, "onset_of_direct_absorption_at_1_per_μm_eV": 4.74, "onset_above_band_gap_eV": 0.21, "onset_of_direct_absorption_at_10_per_μm_eV": 5.05, "direct_absorption_at_589_nm_per_μm": 0, "efficiency_of_an_ideal_solar_cell_0.5_μm_thick_by_direct_absorption_percent": 0.0}, "ground_state": {"method": "r²SCAN", "program": "dft", "energy_above_hull_meV_per_atom": 0, "magnetic_order": "none"}, "notes_on_the_results": {"notes": ["Every transition is moved up by 0.90 eV, which without the coupling would make the least direct gap 4.97 eV, as in HSE06. The coupling narrows r²SCAN's least direct gap by 0.39 eV, to 3.68 eV, which the shift makes 4.58 eV. It narrows r²SCAN's band gap by 0.39 eV, and the same change turns the 4.91 eV in HSE06 into 4.53 eV.", "Some polarisation reaches 1 per μm at 4.67 eV, and at 4.80 eV all of them do, a spread of 0.12 eV. By axis, it is first reached at 4.80 eV along a, 4.71 eV along b and 4.67 eV along c.", "Up to 12 eV, the mean ε₂, smoothed by 0.1 eV, has peaks of 4.6 at 5.8 eV and 5.1 at 8.9 eV.", "Without the coupling, by the same functional and shift, absorption would reach 1 per μm at 5.17 eV, which is 0.26 eV above its band gap of 4.91 eV; the spread between polarisations would be 0.09 eV; the index at 589 nm would be 1.96; the Abbe number would be 33.0; a film's efficiency would be 0.0%."]}, "run_times": {"this_property": ["r²SCAN single point (32 atoms, 24 k-points): 19 s on 4 vCPUs (AMD EPYC).", "r²SCAN single point (32 atoms, 96 k-points): 14 s on 16 vCPUs (AMD EPYC).", "HSE06 single point with band energies (32 atoms, 3×3×3 k-mesh, bands at 8 k-points): 47 s on 16 vCPUs (AMD EPYC).", "r²SCAN+SOC single point with band energies (32 atoms, 24 k-points, with a search for the band edges over many further k-points): 32 s on 16 vCPUs (AMD EPYC).", "r²SCAN+SOC single point with independent-particle optics (32 atoms, 36 k-points, 972-point k-mesh for the optics, 452 bands): 15 min on 16 vCPUs (AMD EPYC).", "r²SCAN single point with independent-particle optics (32 atoms, 36 k-points, 972-point k-mesh for the optics, 98 empty bands): 4.5 min on 16 vCPUs (AMD EPYC).", "r²SCAN single point with independent-particle optics (32 atoms, 36 k-points, 98 empty bands, k·p interpolation between the k-points): 13 min on 4 vCPUs (AMD EPYC).", "Together these used 6.5 vCPU-hours."]}}